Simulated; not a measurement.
{"material": "amorphous Hf₂Si₂O₅N₂", "defect": "Mn in place of Si", "method": "These results are calculated by density functional theory, in the hybrid HSE06 unless a key names another functional. The film is modelled by 6 periodic cells, with no surface, which were chosen from 12 for a low energy, a wide gap and few dangling bonds. First the learned potential PET-MAD-S 1.6 quenched them from the melt at about 70 K/ps, with springs to keep hot anions from pairing. r²SCAN then aged each by keeping whichever of over 100 local disturbances lowered it, and r²SCAN+rVV10 relaxed it to zero stress. Plain r²SCAN then relaxed its atoms once more. Each site is a random Si atom of a cell. The film only relaxes about the defect, and isn't melted or annealed with it, so an impurity that was there during growth may be bonded otherwise. Our plane-wave PAW DFT code relaxed each charge at fixed volume and spin, first in r²SCAN (500 eV) from distorted starts and from the neighbouring charges' structures, and then in HSE06 (450 eV) from the best of those, at Γ. Spin–orbit coupling and zero-point motion are left out. Charged cells have Kumagai and Oba's correction, and vertical levels that of Gake et al., both in our own code, with the film's dielectric constants from perturbation theory in r²SCAN, at Γ in one to three of its cells.", "known_error": "In our tests, mostly on vacancies, H and main-group guests in oxides and nitrides, a site's thermodynamic level in HSE06 moved by 0.05 eV in VASP at the same structures (root mean square), by 0.2 in a cell four times as large, and by 0.2 with 60% more starts, which moved a mean of six sites by 0.1. Most hardly moved, and a few by 1 eV or more. Those starts moved HSE06's vertical levels by 0.4 eV, and formation energies in both HSE06 and r²SCAN by 0.2, apart from two sites in Si₃N₄. Where we compared them, HSE06's gaps of such cells lay from about 1.5 eV under measured ones (SiO₂ and AlN) to about 1 over (Nb₂O₅), so whether a level near an edge is in a real film's gap isn't settled.", "check_against_measurements": "We found no measured level of an identified defect in an amorphous nitride. In HSE06, eleven vertical levels in amorphous oxides were 0.9 eV from measured absorption, photoemission and detrapping energies (root mean square), which misses our bar of 0.6, though an absorption also has the attraction that these leave out. The error in a change was 1.2 eV, against 2.1 for predicting none. HSE06's thermodynamic levels in two silicate glasses failed against redox potentials in melts: under 80% of pairs were in order, and changes were worse than predicting none. A melt compensates each charge and these cells don't, and the errors follow the defect's charge, by about 1 eV for each unit.", "definitions": "A level is the Fermi level at which two relaxed charges are equal in energy, whatever barrier lies between them. A vertical level keeps the atoms of its first charge, and has no attraction between electron and hole. Each method's edges are its own highest filled and lowest empty levels of the same cell with nothing added. They can be tail states, and they and the film's own traps can lie on the miscoordinated atoms that a fast quench leaves. U is the level at which a charge gains an electron less that at which it loses one. It is given only at sites where every carrier is on or beside the defect, and the spin on the Mn changes in both steps with no bond between anions made or broken, so its mean needn't be the difference of the mean levels. A carrier counts as spread if under about half of it lies in a sphere of 15 atoms' volume. So small a cell can't hold a shallow, hydrogen-like state. A state with no unpaired electron is spin-restricted. Each method has its own state of each charge, which is the lowest that it found, except that one with a spread carrier has to be 0.7 eV lower to count, and one with a carrier trapped elsewhere 0.5 eV. Charges that weren't tried can be lower, as the film itself can trap further carriers. A bond is any contact within 0.45 Å of the covalent radii's sum that no third atom bridges at over 80°. Formation energies have the Fermi level at the method's own valence edge, and exchange atoms with δ-Mn and Si. They leave out what the glass itself gained, where undoing the defect shows a gain. If the Mn held all the change, its formal valence would be the charge plus 4. An atom's spin or share is that in its Voronoi cell.", "charges_tried": ["+1", "0", "−1", "−2"], "site": "3 of 6", "place_angstrom": [3.61, 3.38, 9.73], "bonds_of_the_Si_that_was_there_in_r2scan": "O at 1.62, O at 1.64, O at 1.64, N at 1.78 Å", "the_host_cells_atoms_by_number_of_bonds_in_r2scan": {"Hf": {"5": 3, "6": 10, "7": 6, "8": 1}, "N": {"3": 8, "4": 12}, "O": {"2": 19, "3": 29, "4": 2}, "Si": {"4": 20}}, "structure_before_relaxing_made_from_the_r2scan_host": {"lattice_angstrom": [[11.173, -0.176, -0.069], [-0.179, 10.905, -0.076], [-0.07, -0.076, 11.481]], "positions_angstrom": {"Hf1": [9.82, 8.28, 0.69], "Hf2": [6.39, 10.63, 3.7], "Hf3": [3.21, 0.43, 2.74], "Hf4": [1.34, 8.07, 3.59], "Hf5": [1.79, 8.19, 10.33], "Hf6": [5.56, 7.29, 6.98], "Hf7": [5.02, 3.92, 2.46], "Hf8": [0.6, 6.17, 7.95], "Hf9": [10.5, 5.46, 2.31], "Hf10": [8.42, 5.91, 7.16], "Hf11": [3.77, 10.14, 5.66], "Hf12": [1.84, 3.45, 2.27], "Hf13": [9.34, 8.34, 8.86], "Hf14": [0.58, 10.73, 4.97], "Hf15": [7.4, 6.37, 3.82], "Hf16": [4.96, 10.08, 8.61], "Hf17": [9.96, 3.58, 8.81], "Hf18": [3.8, 6.68, 1.12], "Hf19": [6.39, 7.44, 10.22], "Hf20": [0.14, 4.32, 5.33], "N21": [3.0, 10.17, 9.88], "N22": [1.26, 10.11, 2.89], "N23": [10.41, 0.23, 6.31], "N24": [4.33, 10.01, 3.67], "N25": [6.77, 5.69, 5.77], "N26": [5.77, 7.52, 0.62], "N27": [3.21, 7.57, 2.92], "N28": [-0.15, 3.75, 3.24], "N29": [8.05, 8.77, 10.76], "N30": [10.16, 4.67, 6.95], "N31": [0.41, 4.94, 9.56], "N32": [5.6, 9.84, 10.6], "N33": [5.9, 3.23, 7.0], "N34": [0.13, 6.4, 4.53], "N35": [2.65, 0.86, 4.87], "N36": [6.21, 8.26, 3.45], "N37": [6.58, 3.26, 1.05], "N38": [10.32, 7.41, 7.2], "N39": [2.17, 6.42, 11.23], "N40": [5.38, 3.5, 9.83], "O41": [4.33, 7.89, 5.35], "O42": [5.39, 3.59, 4.41], "O43": [4.85, 5.0, 0.46], "O44": [5.8, 5.7, 2.91], "O45": [6.05, 0.85, 8.27], "O46": [3.55, 0.02, 7.58], "O47": [10.53, 1.79, 8.65], "O48": [4.35, 5.33, 6.32], "O49": [3.27, 4.53, 8.61], "O50": [7.12, 5.39, 10.91], "O51": [9.33, 2.32, 4.76], "O52": [8.28, 7.71, 2.04], "O53": [7.72, 0.86, 0.13], "O54": [3.26, 2.95, 6.56], "O55": [5.73, 0.74, 5.55], "O56": [3.17, 4.92, 2.18], "O57": [9.19, 3.77, 10.67], "O58": [1.89, 7.54, 8.53], "O59": [3.61, 2.39, 2.49], "O60": [2.57, 3.73, 10.94], "O61": [8.31, -0.14, 4.65], "O62": [9.6, 10.22, 8.66], "O63": [3.36, 8.66, 0.29], "O64": [2.17, 3.65, 4.31], "O65": [8.97, 2.17, 2.0], "O66": [6.62, 1.28, 2.65], "O67": [8.96, 6.23, 9.4], "O68": [0.69, 4.64, 0.92], "O69": [8.75, 5.17, 3.04], "O70": [10.76, 0.79, 3.36], "O71": [9.62, 6.13, 0.47], "O72": [10.89, 8.16, 10.39], "O73": [1.35, 1.44, 1.63], "O74": [0.79, 2.49, 5.97], "O75": [1.96, 9.22, 5.37], "O76": [1.73, 5.15, 6.59], "O77": [4.94, 7.91, 8.85], "O78": [6.12, 5.7, 8.39], "O79": [7.99, 1.48, 6.75], "O80": [5.44, 9.36, 6.83], "O81": [8.77, 7.02, 5.28], "O82": [7.54, 7.78, 7.85], "O83": [10.33, 10.18, 1.06], "O84": [6.92, 9.84, 1.54], "O85": [10.72, 8.76, 4.64], "O86": [3.07, 1.92, 9.27], "O87": [7.95, 4.03, 8.35], "O88": [1.12, 0.15, 8.35], "O89": [0.06, 7.61, 2.02], "O90": [4.17, 0.23, 1.01], "Si91": [2.61, 0.43, 8.86], "Si92": [5.66, 4.38, 5.75], "Si93": [6.31, 4.06, 8.46], "Si94": [2.3, 2.42, 5.38], "Si95": [6.02, 4.16, 11.29], "Si96": [10.72, 0.36, 7.96], "Si97": [0.38, 0.22, 2.14], "Si98": [9.03, 0.92, 5.64], "Si99": [1.39, 4.95, 10.96], "Si100": [10.34, 7.39, 5.42], "Si101": [8.78, 5.3, 10.76], "Si102": [3.14, 4.48, 7.02], "Si103": [9.96, 2.28, 3.25], "Si104": [7.15, 10.2, -0.09], "Si105": [4.07, 10.05, -0.21], "Si106": [6.72, 8.21, 1.81], "Si107": [4.5, 8.25, 3.76], "Si108": [7.47, 1.9, 1.4], "Si109": [6.37, 1.56, 6.84], "Mn110": [3.61, 3.38, 9.73]}}, "gap_in_hse06_ev": 4.3, "gap_in_r2scan_ev": 3.34, "levels": [{"charges": "+1/0", "above_valence_edge_in_hse06_ev": 0.51, "below_conduction_edge_in_hse06_ev": 3.79, "above_valence_edge_in_r2scan_ev": 0.33, "notes_on_hse06": ["Here a carrier lies mainly on the film's atoms beyond the defect's first neighbours at charge +1 and 0, in a trap that the film has anyway or that the defect made."]}, {"charges": "0/−1", "above_valence_edge_in_hse06_ev": 1.1, "below_conduction_edge_in_hse06_ev": 3.2, "above_valence_edge_in_r2scan_ev": 0.5, "notes_on_hse06": ["Here a carrier lies mainly on the film's atoms beyond the defect's first neighbours at charge 0, in a trap that the film has anyway or that the defect made."]}, {"charges": "−1/−2", "above_valence_edge_in_hse06_ev": 2.06, "below_conduction_edge_in_hse06_ev": 2.25, "above_valence_edge_in_r2scan_ev": 1.83}], "vertical_levels": [{"from_charge": "−1", "to_charge": "−2", "above_valence_edge_in_hse06_ev": 3.9, "below_conduction_edge_in_hse06_ev": 0.4}, {"from_charge": "−2", "to_charge": "−1", "above_valence_edge_in_hse06_ev": 0.42, "below_conduction_edge_in_hse06_ev": 3.88}], "states_in_hse06": [{"charge": "+1", "unpaired_electrons": 2, "carriers": "some trapped elsewhere in the film", "lowest_of_the_charges_tried_at_fermi_levels": "below 0.51 eV", "formation_energy_in_r2scan_ev": 3.09, "correction_included_in_hse06_ev": 0.21, "bonds_of_the_added_Mn": "O at 1.86, O at 1.91, O at 2.03, N at 2.04, O at 2.09 Å", "atoms_with_most_spin": [{"atom": "Mn110", "spin": 3.77}, {"atom": "N39", "spin": -0.85, "from_the_added_atom_angstrom": 3.5, "bonds": "Si at 1.75, Hf at 2.18, Hf at 2.25 Å"}, {"atom": "N26", "spin": -0.8, "from_the_added_atom_angstrom": 4.9, "bonds": "Si at 1.74, Hf at 2.23, Hf at 2.24 Å"}], "other_minima": [{"uncorrected_energy_over_this_in_hse06_ev": 0.0, "unpaired_electrons": 4}, {"uncorrected_energy_over_this_in_hse06_ev": 0.21, "unpaired_electrons": 2}, {"uncorrected_energy_over_this_in_hse06_ev": 0.21, "unpaired_electrons": 4}], "unpaired_electrons_tried_in_either_method": [0, 2, 4], "starts": {"HSE06": 4, "r²SCAN": 18}, "largest_force_ev_per_angstrom": 0.019, "relaxed_positions_of_atoms_that_moved_over_0.15_angstrom": {"Hf18": [3.92, 6.59, 1.2], "Hf19": [6.58, 7.34, 9.96], "N31": [0.25, 5.01, 9.61], "N40": [5.72, 3.34, 9.78], "O42": [5.45, 3.73, 4.36], "O43": [4.7, 4.79, 0.09], "O44": [5.72, 5.79, 2.54], "O49": [3.17, 4.69, 8.75], "O60": [2.14, 3.57, 11.26], "O63": [3.49, 8.44, 0.17], "O67": [8.77, 6.35, 9.49], "O68": [0.55, 4.85, 1.04], "O86": [3.03, 1.85, 9.46], "O87": [8.03, 4.09, 8.2], "O90": [4.14, 0.01, 1.06], "Si99": [1.18, 4.88, 11.02], "Si102": [3.12, 4.48, 7.19], "Mn110": [3.73, 3.41, 10.21]}}, {"charge": "0", "unpaired_electrons": 5, "carriers": "some trapped elsewhere in the film", "lowest_of_the_charges_tried_at_fermi_levels": "above 0.51 eV and below 1.10 eV", "formation_energy_in_r2scan_ev": 3.43, "bonds_of_the_added_Mn": "O at 1.87, O at 1.89, O at 2.02, N at 2.05, O at 2.10 Å", "atoms_with_most_spin": [{"atom": "Mn110", "spin": 3.76}, {"atom": "N26", "spin": 0.81, "from_the_added_atom_angstrom": 4.8, "bonds": "Si at 1.75, Hf at 2.22, Hf at 2.28 Å"}], "other_minima": [{"uncorrected_energy_over_this_in_hse06_ev": 0.6, "unpaired_electrons": 3, "carriers": "on or beside the defect"}], "unpaired_electrons_tried_in_either_method": [1, 3, 5], "starts": {"HSE06": 2, "r²SCAN": 18}, "largest_force_ev_per_angstrom": 0.019, "relaxed_positions_of_atoms_that_moved_over_0.15_angstrom": {"Hf19": [6.59, 7.32, 9.95], "N31": [0.27, 5.05, 9.62], "N40": [5.72, 3.35, 9.78], "O43": [4.71, 4.77, 0.14], "O44": [5.8, 5.76, 2.59], "O49": [3.21, 4.69, 8.73], "O60": [2.16, 3.62, 11.27], "O63": [3.47, 8.56, 0.25], "O67": [8.76, 6.35, 9.49], "O68": [0.53, 4.81, 1.04], "O86": [3.01, 1.87, 9.46], "O87": [8.05, 4.09, 8.2], "Si99": [1.23, 4.98, 11.05], "Si102": [3.15, 4.47, 7.18], "Mn110": [3.72, 3.42, 10.22]}}, {"charge": "−1", "unpaired_electrons": 4, "carriers": "on or beside the defect", "lowest_of_the_charges_tried_at_fermi_levels": "above 1.10 eV and below 2.06 eV", "formation_energy_in_r2scan_ev": 3.93, "correction_included_in_hse06_ev": 0.1, "bonds_of_the_added_Mn": "O at 1.88, O at 1.89, O at 2.02, N at 2.05, O at 2.09 Å", "atoms_with_most_spin": [{"atom": "Mn110", "spin": 3.77}], "unpaired_electrons_tried_in_either_method": [0, 2, 4], "starts": {"HSE06": 1, "r²SCAN": 15}, "largest_force_ev_per_angstrom": 0.041, "relaxed_positions_of_atoms_that_moved_over_0.15_angstrom": {"Hf19": [6.49, 7.33, 10.15], "N40": [5.73, 3.32, 9.79], "O43": [4.73, 4.76, 0.12], "O44": [5.81, 5.7, 2.72], "O49": [3.24, 4.7, 8.74], "O60": [2.17, 3.62, 11.28], "O67": [8.81, 6.32, 9.47], "O68": [0.56, 4.83, 1.04], "O86": [2.99, 1.88, 9.44], "O87": [8.06, 4.07, 8.21], "Si95": [6.13, 4.06, 11.24], "Si99": [1.26, 4.99, 11.04], "Si102": [3.18, 4.49, 7.19], "Mn110": [3.73, 3.42, 10.22]}}, {"charge": "−2", "unpaired_electrons": 5, "carriers": "on or beside the defect", "lowest_of_the_charges_tried_at_fermi_levels": "above 2.06 eV", "formation_energy_in_r2scan_ev": 5.76, "correction_included_in_hse06_ev": 0.43, "bonds_of_the_added_Mn": "O at 1.96, O at 2.09, O at 2.14, N at 2.15 Å", "atoms_with_most_spin": [{"atom": "Mn110", "spin": 4.66}], "unpaired_electrons_tried_in_either_method": [1, 3, 5], "starts": {"HSE06": 1, "r²SCAN": 15}, "largest_force_ev_per_angstrom": 0.009, "relaxed_positions_of_atoms_that_moved_over_0.15_angstrom": {"Hf8": [0.81, 6.03, 8.01], "Hf12": [1.83, 3.5, 2.09], "Hf19": [6.54, 7.31, 10.19], "N30": [10.34, 4.65, 6.97], "N32": [5.53, 9.99, 10.63], "N40": [5.73, 3.42, 9.79], "O49": [2.95, 4.84, 8.58], "O60": [2.16, 3.61, 11.41], "O62": [9.43, 10.21, 8.58], "O67": [8.83, 6.32, 9.47], "O68": [0.53, 4.89, 1.09], "O76": [1.83, 5.26, 6.38], "O77": [5.09, 7.88, 8.88], "O78": [6.31, 5.69, 8.37], "O86": [2.53, 1.79, 9.25], "O87": [8.12, 4.04, 8.21], "O88": [0.98, -0.19, 8.26], "Si91": [2.43, 0.3, 8.85], "Si93": [6.47, 4.02, 8.45], "Si99": [1.27, 4.96, 11.1], "Mn110": [3.58, 3.31, 9.92]}}]}